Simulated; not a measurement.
{"material": "amorphous B₄₃H₃₀N₂₇ at 2.489 g/cm³", "family": "covalent amorphous films", "design": {"base": "B", "second": "N", "second_percent": 27, "third": "H", "third_percent": 30, "fourth": null, "fourth_percent": 0, "packing": 93}, "nominal_atomic_percent": {"B": 43.0, "H": 30.0, "N": 27.0}, "method": "Learned potentials (NEPs) cooled 6 melts of about 128 atoms (starting temperature 3600 to 4000 K) at 8 to 35 K/ps, at the design's density. Of several coolings of each, the amorphous one of lowest energy was annealed by the learned potential PET-MAD. The amorphous ones were 6 from NEP89. r²SCAN+rVV10 then relaxed each glass's atoms at 0 K. Springs hindered gas molecules from forming while it was hot, and where there is Si they also hinder any O from bonding to C or H. The density is an input. So fast a quench leaves far more dangling bonds than a real film has, and the composition may really crystallise or unmix. VASP then calculated the cells in r²SCAN+rVV10 at one k-point, without spin. A cell counts as relaxed if no force is over 0.15 eV/Å. A learned potential proposes how the ions follow a strain or a field, and directions in which it slides are pinned. That can leave one cell's modulus a fifth too high. The moduli are Voigt's averages, an upper bound. Neighbours are counted within 0.4 Å of the sum of their covalent radii but not across four-membered rings, and their means are over the atoms other than hydrogen. The mean bond length averages each kind of bond's median, and leaves out bonds to hydrogen. The formation energy is from the elements' crystals and molecules, whose runs had their own cutoff and k-meshes, with no correction. The electrons' responses are plain r²SCAN's. The spectrum is of independent electrons on a finer mesh, with the empty bands raised by HSE06's shift. The index is at 633 nm, from ε∞ in a finite field, with that spectrum's dispersion. A defect's absorption can pull a cell's index below √ε∞.", "check_against_measurements": {"summary": "Against measurements on deposited films, at their measured densities, this method's mean error, and its root-mean-square error in a change, were: Young's modulus 15% high and 31% (9 cases, and 4 with no value); index 31% high and 76% (10 cases, and 7 with no value); dielectric constant κ 4% low and 23% (13 cases, and 1 with no value). Over amorphous materials of all sorts, they were 1% high and 2% for 50 bond lengths, and 1% high and 13% for 53 coordination numbers. The index did no better than predicting no change. No formation energy or thermal conductivity was compared.", "properties": {"Young's modulus": {"bar": "missed, with an error in a change of 31%, against a bar of 22% and 143% for predicting no change", "least_change_taken_as_resolved": "37%"}, "dielectric constant κ": {"bar": "missed, with an error in a change of 23%, against a bar of 15% and 40% for predicting no change", "least_change_taken_as_resolved": "27%"}, "mean bond length": {"bar": "missed, with an error in a change of 2.7% among films, against a bar of 2% and 22% for predicting no change", "least_change_taken_as_resolved": "4%"}, "mean coordination number": {"bar": "missed, with an error in a change of 13% (15% among films), against a bar of 10% and 69% for predicting no change", "least_change_taken_as_resolved": "17%"}}, "failed": {"refractive index": "an error in a change of 76%, against a bar of 3.5% and 18% for predicting no change"}}, "density_g_per_cm3": {"mean": 2.489, "standard_error": 0.0, "cells": 6}, "youngs_modulus_gpa": {"mean": 338.992, "standard_error": 6.15, "cells": 5}, "refractive_index": {"mean": 2.449, "standard_error": 0.084, "cells": 4}, "static_dielectric_constant": {"mean": 7.979, "standard_error": 0.259, "cells": 4}, "mean_coordination": {"mean": 4.194, "standard_error": 0.038, "cells": 6}, "mean_bond_length_angstrom": {"mean": 1.6, "standard_error": 0.004, "cells": 6}, "formation_energy_ev_per_atom": {"mean": -0.419, "standard_error": 0.006, "cells": 6}, "pressure_gpa": {"mean": 15.811, "standard_error": 0.694, "cells": 6}, "reuss_lower_bound_on_youngs_modulus_gpa": 324.71, "neighbours": {"B": {"B": {"number": 2.018, "median_distance_angstrom": 1.751}, "H": {"number": 0.502, "median_distance_angstrom": 1.218}, "N": {"number": 2.0, "median_distance_angstrom": 1.524}}, "H": {"B": {"number": 0.717, "median_distance_angstrom": 1.218}, "N": {"number": 0.448, "median_distance_angstrom": 1.024}}, "N": {"B": {"number": 3.179, "median_distance_angstrom": 1.524}, "H": {"number": 0.498, "median_distance_angstrom": 1.024}}}, "notes_on_the_results": {"remarks": ["Cell 4 gave no elastic constants. The learned potential, which proposes the ions' moves, kept sliding into other minima.", "HSE06's highest filled and lowest empty levels at Γ, which may be a defect's, lie 2.51, 1.84, 2.40, 2.45 eV apart in the cells. It puts the six levels on each side of the gap 0.79 eV further apart, on average, than r²SCAN does.", "The cells' own indices are 2.381, 2.683, 2.291, 2.436.", "These cells' mean spectrum absorbs at the index's wavelength (α is about 20,000 cm⁻¹), so that figure is the real part."]}, "run_times": ["melt and quenches on learned NEPs in LAMMPS, and an anneal on PET-MAD-S 1.6, 6 runs (126 to 130 atoms): 7,805 to 8,184 s each on 4 vCPUs (AMD EPYC).", "r²SCAN+rVV10 relaxation in VASP, 6 runs (126 to 130 atoms): 548 to 1,349 s each on 16 vCPUs (AMD EPYC, Intel Xeon).", "r²SCAN response to a field in VASP, 4 runs (126 to 130 atoms): 528 to 612 s each on 16 vCPUs (AMD EPYC).", "r²SCAN+rVV10 force constants in VASP, 4 runs (126 to 130 atoms): 523 to 632 s each on 16 vCPUs (Intel Xeon).", "r²SCAN+rVV10 elastic constants in VASP, 5 runs (126 to 130 atoms): 948 to 1,407 s each on 16 vCPUs (AMD EPYC).", "HSE06 levels in VASP, 4 runs (126 to 130 atoms): 67 to 88 s each on 16 vCPUs (AMD EPYC).", "r²SCAN optical spectrum in VASP, 4 runs (126 to 130 atoms): 243 to 470 s each on 16 vCPUs (AMD EPYC).", "r²SCAN+rVV10 elastic constants in VASP, with no result: 484 s on 16 vCPUs (AMD EPYC)."]}